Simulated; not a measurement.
{"formula": "Ag2TiTe3O12", "space_group": "C2/m", "property": "relaxed structure and formation energy", "method": {"name": "r²SCAN", "program": "our DFT code", "known_error": "On oxides and halides in our tests, it missed measured formation enthalpies by 0.07 eV per atom and volumes by 1% on average. Its competing phases and elements may have used any of our builds. Put on one zero, their energies agreed within 0.13 meV per atom in nine of ten, but about one magnetic run in fifty ended in another state."}, "notes": ["A learned potential took the relaxation's first steps, and DFT finished it. No distortion of lower symmetry was looked for, except any that an order of spins or orbitals brings, so the crystal may be unstable against one.", "The values with spin–orbit coupling rest on a further run, with no atom moved. All the others leave it out. In our tests on six compounds, our DFT code and VASP differed by 0.01 eV per atom on average in the coupling's effect on the formation energy.", "The hull is built from a list of measured and predicted phases of these elements, in the same method. Most of those were relaxed by a learned potential and then loosely by DFT, which in a few left the potential's cell as it was.", "In our tests the cohesive energies of 22 transition metals missed by 0.4 eV per atom on average, and a compound carries its elements' errors in proportion.", "A label such as Te1 counts that element's sites, in the structure's order.", "Our list of phases has no other structure of this formula, so none was compared.", "r²SCAN puts Cu's and Ag's filled d levels too high, so such a compound's gap is typically 0.8 to 1.5 eV too narrow, and can close."], "structure": {"cell": {"a": 12.376, "b": 7.145, "c": 7.17, "beta": 124.85}, "sites": [["Ag", "4e", 0.25, 0.25, 0], ["Ti", "2c", 0, 0, 0.5], ["Te", "2a", 0, 0, 0], ["Te", "4f", 0.25, 0.25, 0.5], ["O", "4i", 0.0679, 0, 0.8225], ["O", "4i", 0.3215, 0, 0.5659], ["O", "8j", 0.1283, 0.1909, 0.5677], ["O", "8j", 0.1268, 0.1968, 0.1752]], "relaxed_in": "r²SCAN", "before_relaxation": {"source": "a guess, made by putting other elements into another crystal's structure, and relaxing or resizing it with learned potentials", "space_group": "C2/m", "cell": {"a": 12.374, "b": 7.183, "c": 7.185, "beta": 124.55}, "sites": [["Ag", "4e", 0.25, 0.25, 0], ["Ti", "2c", 0, 0, 0.5], ["Te", "2a", 0, 0, 0], ["Te", "4f", 0.25, 0.25, 0.5], ["O", "4i", 0.0684, 0, 0.822], ["O", "4i", 0.3221, 0, 0.5653], ["O", "8j", 0.128, 0.1902, 0.5687], ["O", "8j", 0.128, 0.1963, 0.1742]]}}, "values": {"formation_energy_eV_per_atom": -1.24, "energy_above_hull_meV_per_atom": 0, "cohesive_energy_eV_per_atom": 4.09, "band_gap_eV": 1.39, "gap_is_direct": false, "least_direct_gap_eV": 1.53, "density_g_per_cm3": 5.35, "volume_Å3_per_atom": 14.45, "magnetic_order": "none", "formation_energy_with_spin_orbit_eV_per_atom": -1.227, "band_gap_with_spin_orbit_eV": 1.35, "least_direct_gap_with_spin_orbit_eV": 1.41, "dimensions_of_bonding": 3, "is_polar": false, "nearest_neighbours_Å": {"Te–O": 1.88, "Ti–O": 1.93, "Ag–O": 2.5}, "neighbours": {"Ag": "6 O (2 at 2.50, 2 at 2.57 and 2 at 2.59 Å)", "Ti": "6 O (4 at 1.93 and 2 at 1.96 Å) [TiO₆ octahedron]", "Te1 and Te2": "6 O at 1.88 to 1.96 Å [TeO₆ octahedron, angles 86 to 94°]", "O1": "1 Te at 1.88 Å, 1 Ti at 1.96 Å (Te–O–Ti 138°) and 2 Ag at 2.57 Å", "O2": "2 Te at 1.93 Å (136° apart)", "O3": "1 Te at 1.88 Å, 1 Ti at 1.93 Å (Te–O–Ti 139°) and 1 Ag at 2.59 Å", "O4": "2 Te at 1.94 and 1.96 Å (135° apart) and 1 Ag at 2.50 Å"}, "shortest_distances_of_other_pairs_Å": {"Ag–Ag": 3.57, "Ag–Ti": 3.6}, "lowest_mixture_of_other_formulas": [{"formula": "Ag2TiTeO6", "space_group": "R3", "share_of_atoms": 0.556, "formation_energy_eV_per_atom": -1.477, "structure_is_from": "our own calculations"}, {"formula": "TeO3", "space_group": "R-3c", "share_of_atoms": 0.444, "formation_energy_eV_per_atom": -0.932, "structure_is_from": "the Materials Project"}], "energy_above_that_mixture_meV_per_atom": -5}, "notes_on_the_results": {"notes": ["Through its 6 O, Ag shares edges with 2 Ti and 4 Te, and corners with 2 Ag (Ag–O–Ag 88°). Through its 6 O, Ti shares edges with 4 Ag, and corners with 6 Te. Through its 6 O, Te1 shares edges with 4 Ag, and corners with 2 Ti and 4 Te (Te–O–Te 135°). Through its 6 O, Te2 shares edges with 2 Ag, and corners with 2 Ti and 4 Te (Te–O–Te 135 to 136°).", "The formation energy is relative to fcc Ag, ω-Ti (lower in r²SCAN than its usual form), trigonal Te and O₂ molecules.", "The relaxed crystal is itself among the listed phases, one built by analogy with a form of Tl₂TiTe₃O₁₂.", "No moments survive from a start with parallel spins.", "The band gap is indirect, from the zone-boundary point k = (1, 0, 0) to Γ. The least direct gap lies at Γ. Here k is in the reciprocal axes of the conventional cell."]}, "run_times": {"relaxation_and_ground_state": ["The learned potential PET-MAD, first guess at the structure, which DFT may not use (18 atoms): 16 s on 4 vCPUs (AMD EPYC).", "Our DFT code, r²SCAN single point, 2 runs (18 atoms): 7 s (3×3×3 k-mesh) and 18 s (48 k-points, spin-polarised) on 4 vCPUs (AMD EPYC).", "Our DFT code, r²SCAN single point (18 atoms, 144 k-points): 10 s on 16 vCPUs (AMD EPYC).", "Our DFT code, r²SCAN relaxation (18 atoms, 48 k-points, 5 steps): 10 s on 16 vCPUs (AMD EPYC).", "Our DFT code, r²SCAN single point with band energies (18 atoms, 48 k-points, bands at 88 k-points): 14 s on 16 vCPUs (AMD EPYC).", "Our DFT code, r²SCAN single point with band energies (18 atoms, 48 k-points, bands at 10 k-points): 11 s on 4 vCPUs (AMD EPYC).", "Our DFT code, r²SCAN+SOC single point with band energies (18 atoms, 3×3×3 k-mesh, bands at 10 k-points): 10 s on 16 vCPUs (AMD EPYC).", "Together these used 15 vCPU-minutes."]}}